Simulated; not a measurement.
{"formula": "MgGeO3", "space_group": "C2/c", "property": "point defect", "of": {"defect": "O vacancy", "site": ["O", "8f", 0.1172, 0.2566, 0.1182]}, "method": {"name": "DD-RSH-CAM supercell at one k-point, with the atoms held where r²SCAN left them after a search in PBEsol, and corrected for its size", "program": "VASP 6.6.1, with our DFT code for the band gap and the permittivities, and pydefect 0.10.1 for the correction", "known_error": "Seven anion vacancies' levels were 0.2 eV from measured ones on average."}, "notes": ["Charges from +2 to 0 were calculated, in a supercell of 80 atoms whose images lie 10.0 Å apart. There, at one mean-value k-point, away from Γ, VASP relaxed nine defect structures with PBEsol, and then, with r²SCAN, the best at each charge that the defect held. A relaxation stops, often at its first step in the second functional, once it is predicted to gain under 4 meV more in the first or 8 meV in the second, and that gain is counted. One that runs out of steps may have up to 50 meV left. The size correction (after Kumagai and Oba) uses a static permittivity of 7.5 to 9.0 by axis. Of three sites it is on the one that is lowest at a charge of +2, by 0.49 and 0.96 eV in PBEsol. Its other charges were started only there, and on another site its levels may differ.", "Only the nearest neighbours are listed, so longer bonds may be left out.", "In our tests on nine oxides of Zn, Cd or main-group metals, DD-RSH-CAM's gap was always wider than the measured one, by 0.7 eV on average. So this gap may be too wide, and levels may lie nearer one edge or both than is given.", "The remaining notes are on the crystal's structure and ground state.", "The gap in r²SCAN is typically 20 to 30% too narrow, by our tests."], "caution": "Some of these results are doubtful; see the notes after them.", "structure": {"cell": {"a": 9.604, "b": 8.931, "c": 5.163, "beta": 100.84}, "sites": [["Mg", "4e", 0, 0.0926, 0.25], ["Mg", "4e", 0, 0.7305, 0.25], ["Ge", "8f", 0.1997, 0.4052, 0.29], ["O", "8f", 0.116, 0.0904, 0.6309], ["O", "8f", 0.1172, 0.2566, 0.1182], ["O", "8f", 0.1389, 0.4302, 0.5981]], "relaxed_in": "r²SCAN", "starting_structure": "a measured one from the Crystallography Open Database"}, "values": {"host_band_gap_eV": 6.64, "stable_charges": [2, 0], "further_charges_may_be_stable": true, "transition_levels": [{"charges": "+2/0", "above_valence_band_eV": 3.37, "below_conduction_band_eV": 3.26}]}, "ground_state": {"method": "r²SCAN", "program": "our DFT code", "energy_above_hull_meV_per_atom": 0, "magnetic_order": "none"}, "notes_on_the_results": {"notes": ["VASP then ran DD-RSH-CAM on three of the defect's structures and on the perfect cell, with the atoms held. Those are the states that were stable in r²SCAN or might become so, and the hybrid hasn't tested any other charge. The valence-band top is the perfect cell's highest level, moved by r²SCAN's step from its k-point to the true top, and the gap of 6.6 eV is DD-RSH-CAM's by our DFT code. DD-RSH-CAM's share of exact exchange falls from 100% at short range to 32% at long range, which is the inverse of the crystal's electronic permittivity, and is half way between at 0.3 Å.", "As the Fermi level rises through the gap, the defect's charge goes from +2 to 0. (+2/0) lies 3.37 eV above the valence-band top and 3.26 eV below the conduction-band bottom. It takes more than one electron at once (negative U), and there the charge +1 lies 0.16 eV higher. No negative state was found to be stable in the gap.", "Counting from the valence-band top, the study from r²SCAN's energies, in HSE06's gap of 4.6 eV, has (+2/0) at 1.71 eV. That puts (+2/0) 2.89 eV below HSE06's conduction-band bottom.", "At a charge of +2, one Ge atom nearby moves 1.3 Å away from the site, and then has 4 O at 1.72 to 1.97 Å. At a charge of 0, its nearest Ge (at first 1.71 Å away) moves about 0.25 Å inwards, and its 2 nearest Mg (at first 2.03 Å away) move about 0.15 Å outwards.", "At a charge of +1, DD-RSH-CAM leaves a force of 1.4 eV/Å, net of any in the perfect cell, on an atom of a localised state that misses being stable by 0.16 eV, so that state might gain up to some tenths of an eV by relaxing.", "No run was made at a negative charge, since the search stops where PBEsol shows no level of the defect's own for more electrons, so such a state isn't ruled out."]}, "run_times": {"this_property": ["Our DFT code, r²SCAN DFPT permittivity and Born charges with their ground state (20 atoms, 48 k-points, further k-points of its own for the field's response): 17 s on 16 vCPUs (AMD EPYC).", "Our DFT code, RPA@r²SCAN dielectric matrix at one q-point with its ground state (20 atoms, 2 k-points, 907 empty bands, 150 eV screening cutoff): 16 s on 16 vCPUs (AMD EPYC).", "Our DFT code, DD-RSH-CAM single point (20 atoms, 30 k-points): 44 s on 16 vCPUs (AMD EPYC).", "Our DFT code, DD-RSH-CAM's screened stand-in single point with band energies (20 atoms, 30 k-points, bands at 1 k-point): 63 s on 16 vCPUs (AMD EPYC).", "Our DFT code, r²SCAN single point (20 atoms, 48 k-points): 9 s on 4 vCPUs (AMD EPYC).", "Our DFT code, HSE06 single point with band energies (20 atoms, 30 k-points, bands at 1 k-point): 48 s on 16 vCPUs (AMD EPYC).", "Our DFT code, r²SCAN single point with band energies (20 atoms, 90 k-points, bands at 4 k-points): 15 s on 4 vCPUs (AMD EPYC).", "Our DFT code, r²SCAN DFPT Γ-point phonons, permittivity and Born charges with their ground state (20 atoms, 48 k-points, further k-points of its own for the field's response): 42 s on 16 vCPUs (AMD EPYC).", "pydefect, finite-size charge corrections, 10 runs: 2 to 3 s each on 4 vCPUs, summing to 23 s.", "Its runs, timed or not, include those on the perfect crystal, and the semilocal search for the defect's structures."]}}